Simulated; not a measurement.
{"formula": "K2CuUCl8", "space_group": "P2/m", "property": "magnetic ordering temperature, exchange couplings and magnons", "method": {"name": "r²SCAN+U (U = 1 eV on uranium) fit to collinear orders' energies, with a classical Monte Carlo", "program": "The DFT code and UppASD 6.0.2", "known_error": "Our tests had too few crystals with such spins to give its error."}, "notes": ["These values belong to the calculated collinear order, which may well not be the real one, and another order would have others.", "The couplings are from the energies of collinear orders, with the relaxed crystal held. 14 runs were made, in cells of up to 24 atoms. The k-meshes have 30 to 36 points.", "The Curie–Weiss temperature is much rougher than an ordering temperature, and can have the wrong sign where couplings compete.", "With the same couplings, quantum spins S would have mean-field and Curie–Weiss temperatures (S + 1)/S times as large as these classical ones.", "With a U the couplings and magnons may still be too strong. Classical spins order too low, which can hide that in the temperature.", "The remaining notes are on the crystal's structure and ground state.", "r²SCAN binds monovalent Cu in halides too weakly against divalent Cu and the metal, by 0.3 to 0.5 eV for each Cu atom in our tests against measurement. So it makes the real CuCl, CuBr and CuI unstable, and halides with less Cu too stable.", "The ground state's moments on uranium are the spins alone, without the orbital moments that spin–orbit coupling brings. The real moments on uranium, and their order, may be quite different, or they may vanish.", "The ground state's two gaps alone don't show whether spin–orbit coupling has inverted the bands.", "In our tests on UO₂, CeO₂ and CeF₃, the gap in r²SCAN+U was about 1 to 3 eV too narrow (against the measured gaps in Chen and Kaltsoyannis, J. Phys. Chem. C 126, 11426, 2022; Lukens et al., Chemical Science, 2023; and Itoh et al., Journal of Luminescence, 2009).", "r²SCAN+U can choose the wrong magnetic order, or give one to a crystal that really has none."], "caution": "Some of these results are doubtful; see the notes after them.", "structure": {"cell": {"a": 6.448, "b": 9.509, "c": 6.425, "beta": 97.61}, "sites": [["K", "2i", 0, 0.2289, 0], ["Cu", "1g", 0.5, 0, 0.5], ["U", "1h", 0.5, 0.5, 0.5], ["Cl", "2m", 0.2223, 0, 0.2831], ["Cl", "2n", 0.148, 0.5, 0.2615], ["Cl", "4o", 0.3707, 0.3034, 0.7197]], "relaxed_in": "r²SCAN+U (U = 1 eV on uranium)", "starting_structure": "a calculated one from the Alexandria database"}, "values": {"curie_temperature_K": null}, "ground_state": {"method": "r²SCAN+U", "program": "dft", "energy_above_hull_meV_per_atom": 76, "magnetic_order": "ferromagnetic", "kind_of_order_is_decided_in_this_method": false}, "notes_on_the_results": {"notes": ["Because of the f moments of U, none of the figures below is given as a value.", "They are fitted to E = −Σ J e·e over pairs of unit vectors, so a positive J favours parallel spins. There are 4 couplings, out to 9.5 Å, which take in those of longer bonds. Of the couplings, 1 is too small to tell from none, and taken as none. The fit misses the energies by 0.04 meV per spin, where those energies span 16 meV per spin. The spins are U 1.0 μB, as their shares of the net moment when all are parallel. Spin–orbit coupling is left out, and the functional describes the f moments of U badly, so what follows may be far from the truth.", "The chief couplings in meV, each with the first atom's number of such neighbours: U–U +0.06 (2 at 6.45 Å), −0.04 (2 at 8.48 Å), +7.64 (2 at 9.51 Å).", "All of one atom's couplings add up to: U +15.3 meV.", "Cooled in UppASD, the model ends in another collinear order, 0.09 meV per spin below this order. That gain is 1.1% of the cooled state's energy. In that state the U–U pairs at 8.48 Å that are parallel in this order have a mean cosine of −1.00.", "In a classical Monte Carlo (UppASD) the cooled state orders at 9.7 K, against 60 K in mean field. That state isn't the collinear order that was calculated. Its couplings of over a twentieth of the strongest join the spins only into chains. The Monte Carlo's figure then rests on what little holds the order together, and on the shape of the sample that was simulated, so it isn't given as a value. Whether and where the real crystal orders would also depend on quantum fluctuations and on the anisotropy, which is left out. The Curie–Weiss temperature is +59 K for these classical spins.", "The remaining notes are on the crystal's structure and ground state.", "The magnetic order is undecided, since the lowest states are too close to rank with confidence."]}, "run_times": {"this_property": ["r²SCAN+U single point, 14 runs (24 atoms, spin-polarised): from 45 s (30 k-points) to 2.1 min (36 k-points) on 16 vCPUs (Intel Xeon), summing to 19 min.", "UppASD, classical Heisenberg Monte Carlo temperature scan with the model's ground state (1 spin and 3 couplings per cell, supercells of some thousands of spins): 30 s on 16 vCPUs (AMD EPYC).", "Together these used 5.2 vCPU-hours."]}}